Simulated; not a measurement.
{"formula": "CaYRhPd", "space_group": "F-43m", "property": "vacancy", "of": {"defect": "Y vacancy", "charge": 0}, "method": {"name": "r²SCAN supercell, relaxed in a fixed cell", "program": "dft", "known_error": "In 25 pure metals the vacancy's energy was 0.3 eV from the measured one on average and up to 1.1 eV off; no alloy or metallic compound was checked, and of magnetic compounds only two oxides, whose O vacancies were 0.3 and 0.9 eV too high."}, "notes": ["It is in a supercell of 48 atoms that repeats every 9.7 Å.", "In the compound the chemical potential of Y is at most its element's, and wherever it is lower, the vacancy costs less by as much."], "caution": "Some of these results are doubtful; see the notes after them.", "structure": {"cell": {"a": 6.889}, "sites": [["Ca", "4a", 0, 0, 0], ["Y", "4b", 0.5, 0.5, 0.5], ["Rh", "4c", 0.25, 0.25, 0.25], ["Pd", "4d", 0.75, 0.75, 0.75]], "relaxed_in": "r²SCAN", "starting_structure": "a calculated one from the Alexandria database"}, "values": {"formation_energy_with_its_atom_put_in_its_element_eV": 3.37, "the_same_with_no_atom_moved_eV": 4.04, "element_as": "hcp Y (space group P6_3/mmc, ferromagnetic in r²SCAN, unlike the real metal; the moments lower that metal by about 40 meV per Y atom)", "change_of_net_moment_muB": 0.0}, "ground_state": {"method": "r²SCAN", "program": "dft", "energy_above_hull_meV_per_atom": 75, "magnetic_order": "none"}, "notes_on_the_results": {"notes": ["Relaxing moves the nearest atoms: 4 Rh by 0.24 Å outwards on average; 4 Pd by 0.23 Å outwards; 6 Ca by 0.34 Å inwards on average.", "One Rh lies 7.5 Å away, about as far as the supercell reaches, yet its bond to one Pd, which is 5.7 Å from the defect, goes from 3.44 to 3.56 Å. So the distortion may be that of the defect and its copies together, and a lone one's may differ. A learned potential (PET-OMat) gave DFT its first guess, and found no other low minimum by pushing the atoms around this vacancy. From the undistorted crystal, DFT reached the same energy."]}, "run_times": {"this_property": ["The learned potential PET-OMat, relaxations of a supercell with a vacancy (47 atoms, 1 defect position): 26 s on 16 vCPUs (Intel Xeon).", "r²SCAN relaxation in a fixed cell, 3 runs (18 k-points): from 38 s (47 atoms, 5 steps) to 78 s (47 atoms, 4 steps) on 16 vCPUs, summing to 2.9 min.", "r²SCAN single point, 6 runs (47 atoms): from 47 s (18 k-points) to 2.8 min (144 k-points) on 16 vCPUs (Intel Xeon), summing to 10 min.", "r²SCAN single point, 2 runs (4 atoms): 7 s (6×6×6 k-mesh) and 14 s (12×12×12 k-mesh) on 4 vCPUs (Intel Xeon).", "Together these used 3.7 vCPU-hours.", "Its runs, timed or not, include those on the perfect crystal, but not any shared ones behind its element's energy."]}}